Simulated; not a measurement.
{"formula": "BaMn2Ti2O7", "space_group": "Imm2", "property": "effective masses", "method": {"name": "r²SCAN+U without spin–orbit coupling or phonons, as the bare bands' conductivity masses, averaged over each edge's carriers at 300 K", "program": "The DFT code and BoltzTraP2 26.3.1"}, "notes": ["A carrier's mass is the harmonic mean over directions.", "The distance to the next band is the least at one k-point, among the states within 0.1 eV of the edge.", "The moments are held in their order, which a real crystal may have lost at 300 K. Another order, even of nearly the same energy, can halve or double a heavy mass.", "Values are capped at 50 mₑ. A heavier mass is only rough, and the interpolation's noise can make it far too light.", "These masses can depend strongly on the U, and with the same U two codes differed by a quarter in one of our tests. Real carriers in such a crystal may hop as small polarons, which are left out.", "Coordinates of k are in the reciprocal axes of the conventional cell.", "The remaining notes are on the crystal's structure and ground state.", "In our tests on oxides of divalent Mn or Ni, the gap in r²SCAN with a U was mostly too narrow, by up to 1.8 eV.", "r²SCAN+U can choose the wrong magnetic order, or give one to a crystal that really has none."], "caution": "Some of these results are doubtful; see the notes after them.", "values": {"electron_mass_mₑ": 2.6, "electron_masses_by_direction_mₑ": {"along a": 1.1, "along b": 5.1, "along c": 15}, "electron_density_of_states_mass_mₑ": 4.0, "effective_density_of_conduction_states_at_300_K_per_cm3": 2e+20, "conduction_bottom_at": "zone-boundary point k = (0, 1, 0)", "distance_to_the_next_conduction_band_of_its_spin_eV": 0.63, "hole_mass_mₑ": 13, "hole_masses_by_direction_mₑ": {"along a": 4.5, "along b": "over 50", "along c": "over 50"}, "hole_density_of_states_mass_mₑ": 20, "effective_density_of_valence_states_at_300_K_per_cm3": 2.3e+21, "valence_top_at": "zone-boundary point k = (0.5, 0, 0.5)", "distance_to_the_next_valence_band_of_its_spin_eV": 0.46}, "structure": {"cell": {"a": 3.892, "b": 15.93, "c": 5.184}, "sites": [["Ba", "2a", 0, 0, 0], ["Mn", "4d", 0, 0.2626, 0.4666], ["Ti", "4d", 0, 0.3882, 0.9871], ["O", "2b", 0, 0.5, 0.8574], ["O", "4d", 0, 0.1176, 0.4253], ["O", "4d", 0, 0.2725, 0.8643], ["O", "4d", 0, 0.3883, 0.3318]], "relaxed_in": "r²SCAN+U (U = 1.7 eV on Mn and 1.4 eV on Ti)", "starting_structure": "a calculated one from the Alexandria database"}, "ground_state": {"method": "r²SCAN+U", "program": "dft", "energy_above_hull_meV_per_atom": 47, "magnetic_order": "antiferromagnetic"}, "notes_on_the_results": {"notes": ["Holes, whose edge lies at the zone-boundary point k = (0.5, 0, 0.5): 4.54 mₑ along a, 250 along b and 810 along c, with a harmonic mean of 13.3. Their density-of-states mass, with all bands and valleys, is 20.1 mₑ. At the edge's own wavevector, the next band of its spin lies 0.66 eV lower. Among the states within 0.1 eV of the edge, that vertical distance falls to about 0.46 eV."], "on_the_method": {"known_error": "We have no test on magnets or on bands as narrow as its holes', whose masses depend strongly on the functional and the U, and whose real carriers often hop as small polarons."}}, "run_times": {"this_property": ["r²SCAN+U single point with band energies, 6 runs (12 atoms, 240 k-points, spin-polarised): from 16 s (bands at 1 k-point) to 46 s (bands at 320 k-points) on 16 vCPUs (AMD EPYC), summing to 3.4 min.", "BoltzTraP2, band interpolation and Boltzmann transport (12 atoms, 6 bands, 616 irreducible k-points): 8 s on 4 vCPUs (AMD EPYC).", "Together these used 55 vCPU-minutes."]}}